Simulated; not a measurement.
{"formula": "Zr2Nb2C3", "space_group": "C2/m", "property": "core-level shift in X-ray photoemission", "of": {"line": "Nb 3d", "reference": "niobium, in space group 229"}, "method": {"name": "r²SCAN without spin–orbit coupling, with a core electron lifted to the Fermi level on one atom in a supercell of 42 atoms, and the valence electrons relaxed (ΔSCF). Our own script subtracts the reference crystal's result", "program": "VASP 6.6.1", "known_error": "In our tests on 43 lines of metals it missed the measured shifts by 0.3 eV on average, and Pd's and Pt's in intermetallics were about 0.6 too high."}, "notes": ["A positive shift is a higher binding energy than the reference's. The initial-state part is from the level's depth in the ground state, and the screening part is positive where the hole is screened less well than in the reference. Satellites, vibrations and surfaces are left out.", "The level's depth is from the crystal's own cell, and the screening part from two runs of the supercell with the same settings, with the hole and without. There the hole's atom is a species of its own, and the others may have softer PAW files.", "The reference was calculated at its measured structure."], "structure": {"cell": {"a": 10.967, "b": 3.273, "c": 5.547, "beta": 104.03}, "sites": [["Zr", "4i", 0.3804, 0, 0.1378], ["Nb", "4i", 0.1404, 0, 0.3539], ["C", "2a", 0, 0, 0], ["C", "4i", 0.2509, 0, 0.7458]], "relaxed_in": "r²SCAN", "starting_structure": "a calculated one from the Open Quantum Materials Database"}, "values": {"binding_energy_from_the_fermi_level_eV": 203.36, "binding_energy_shift_eV": 1.06, "initial_state_part_eV": 0.96, "screening_part_eV": 0.1, "counted_from": "the Fermi level", "reference_counted_from": "the Fermi level"}, "ground_state": {"method": "r²SCAN", "program": "our DFT code", "energy_above_hull_meV_per_atom": 0, "magnetic_order": "none"}, "run_times": {"this_property": ["VASP, r²SCAN ground state with its core levels, 2 runs: 19 s (1 atom, 23×23×23 k-mesh) and 2.7 min (7 atoms, 972 k-points) on 16 vCPUs (AMD EPYC).", "VASP, r²SCAN ΔSCF core-level binding energy from a ground state and a core-hole run, 2 runs: 7.2 min (27 atoms, 4×4×4 k-mesh) and 12 min (42 atoms, 45 k-points) on 16 vCPUs (AMD EPYC).", "Together these used 5.9 vCPU-hours.", "Its runs, timed or not, include those on its reference."]}}